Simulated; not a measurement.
{"formula": "Ta5AuS", "space_group": "F-43m", "property": "shifts of the vibrations at Γ with pressure", "method": {"name": "harmonic modes at Γ, from force constants by perturbation theory in r²SCAN, in cells with 2% less and more volume, with the shape and atoms relaxed", "program": "The DFT code, with our own scripts for the modes and their slopes", "known_error": "In our only test on a metal, Sb, the slope was nearly twice the measured one, while in 14 insulators without moments, half of 62 measured slopes, all under 10 cm⁻¹ per GPa, were met within 0.4."}, "notes": ["A Grüneisen parameter is −d ln ν/d ln V, and a slope is that times the frequency over the bulk modulus, both at zero pressure and 0 K.", "In our tests, two codes' Grüneisen parameters differed by up to 0.15 for lines above 170 cm⁻¹, and mostly by up to 0.4 for those from 90 to 150, and none under 90 was compared. For a line near 90 cm⁻¹ that pressure softens fast, they were −5.9 and −4.4.", "In our tests on 20 non-magnetic metals in r²SCAN, 1.5 times the k-points along each axis changed the highest line's Grüneisen parameter by 3% or less in 18, and by 10 and 14% in the other two.", "The k-points can move a metal's low modes far: in our tests a denser mesh raised one by half in one metal, and made a large imaginary one real in another.", "The values leave out spin–orbit coupling."], "caution": "Some of these results are doubtful; see the notes after them.", "values": {"highest_mode_slope_cm-1_per_GPa": 4.6, "highest_mode_gruneisen_parameter": 2.69, "least_gruneisen_parameter_of_modes_from_50_cm-1": 0.6, "modes": [{"frequency_cm-1": 78, "symmetry": "A1", "allowed_in": "Raman", "gruneisen_parameter": 1.4, "slope_cm-1_per_GPa": 0.5, "kinetic_energy_and_motion": "Ta 97%"}, {"frequency_cm-1": 79, "symmetry": "T2", "allowed_in": "Raman and infrared", "gruneisen_parameter": 0.6, "slope_cm-1_per_GPa": 0.2, "kinetic_energy_and_motion": "Ta 71%"}, {"frequency_cm-1": 87, "symmetry": "T2", "allowed_in": "Raman and infrared", "gruneisen_parameter": 0.8, "slope_cm-1_per_GPa": 0.3, "kinetic_energy_and_motion": "Au 51%, Ta 47%"}, {"frequency_cm-1": 88, "symmetry": "E", "allowed_in": "Raman", "gruneisen_parameter": 0.7, "slope_cm-1_per_GPa": 0.3, "kinetic_energy_and_motion": "Ta 98%"}, {"frequency_cm-1": 91, "symmetry": "T2", "allowed_in": "Raman and infrared", "gruneisen_parameter": 1.2, "slope_cm-1_per_GPa": 0.6, "kinetic_energy_and_motion": "Ta 99%"}, {"frequency_cm-1": 91, "symmetry": "T1", "allowed_in": "neither Raman nor infrared", "gruneisen_parameter": 1.6, "slope_cm-1_per_GPa": 0.7, "kinetic_energy_and_motion": "Ta 51%, Au 49%"}, {"frequency_cm-1": 94, "symmetry": "E", "allowed_in": "Raman", "gruneisen_parameter": 1.1, "slope_cm-1_per_GPa": 0.5, "kinetic_energy_and_motion": "Ta 56%, Au 44%"}, {"frequency_cm-1": 95, "symmetry": "A1", "allowed_in": "Raman", "gruneisen_parameter": 1.0, "slope_cm-1_per_GPa": 0.5, "kinetic_energy_and_motion": "Au 81%, Ta 19%"}, {"frequency_cm-1": 97, "symmetry": "T1", "allowed_in": "neither Raman nor infrared", "gruneisen_parameter": 1.9, "slope_cm-1_per_GPa": 0.9, "kinetic_energy_and_motion": "Ta 91%"}, {"frequency_cm-1": 102, "symmetry": "T2", "allowed_in": "Raman and infrared", "gruneisen_parameter": 1.4, "slope_cm-1_per_GPa": 0.7, "kinetic_energy_and_motion": "Ta 73%, Au 26%"}, {"frequency_cm-1": 104, "symmetry": "T1", "allowed_in": "neither Raman nor infrared", "gruneisen_parameter": 1.9, "slope_cm-1_per_GPa": 1.0, "kinetic_energy_and_motion": "Ta 93%"}, {"frequency_cm-1": 116, "symmetry": "T1", "allowed_in": "neither Raman nor infrared", "gruneisen_parameter": 1.5, "slope_cm-1_per_GPa": 0.8, "kinetic_energy_and_motion": "Ta 89%"}, {"frequency_cm-1": 123, "symmetry": "E", "allowed_in": "Raman", "gruneisen_parameter": 1.1, "slope_cm-1_per_GPa": 0.7, "kinetic_energy_and_motion": "Ta 95%"}, {"frequency_cm-1": 124, "symmetry": "T2", "allowed_in": "Raman and infrared", "gruneisen_parameter": 1.7, "slope_cm-1_per_GPa": 1.0, "kinetic_energy_and_motion": "Ta 76%, Au 22%"}, {"frequency_cm-1": 129, "symmetry": "T1", "allowed_in": "neither Raman nor infrared", "gruneisen_parameter": 2.4, "slope_cm-1_per_GPa": 1.5, "kinetic_energy_and_motion": "Ta 98%"}, {"frequency_cm-1": 134, "symmetry": "A1", "allowed_in": "Raman", "gruneisen_parameter": 0.7, "slope_cm-1_per_GPa": 0.5, "kinetic_energy_and_motion": "Ta 96%"}, {"frequency_cm-1": 147, "symmetry": "T2", "allowed_in": "Raman and infrared", "gruneisen_parameter": 1.6, "slope_cm-1_per_GPa": 1.2, "kinetic_energy_and_motion": "Ta 81%, Au 19%"}, {"frequency_cm-1": 151, "symmetry": "T2", "allowed_in": "Raman and infrared", "gruneisen_parameter": 1.8, "slope_cm-1_per_GPa": 1.4, "kinetic_energy_and_motion": "Ta 83%, Au 17%"}, {"frequency_cm-1": 156, "symmetry": "E", "allowed_in": "Raman", "gruneisen_parameter": 1.9, "slope_cm-1_per_GPa": 1.5, "kinetic_energy_and_motion": "Au 51%, Ta 49%"}, {"frequency_cm-1": 158, "symmetry": "T2", "allowed_in": "Raman and infrared", "gruneisen_parameter": 1.9, "slope_cm-1_per_GPa": 1.5, "kinetic_energy_and_motion": "Ta 95%"}, {"frequency_cm-1": 159, "symmetry": "T1", "allowed_in": "neither Raman nor infrared", "gruneisen_parameter": 1.8, "slope_cm-1_per_GPa": 1.4, "kinetic_energy_and_motion": "Ta 84%, Au 16%"}, {"frequency_cm-1": 162, "symmetry": "T2", "allowed_in": "Raman and infrared", "gruneisen_parameter": 1.5, "slope_cm-1_per_GPa": 1.2, "kinetic_energy_and_motion": "Ta 83%, Au 17%"}, {"frequency_cm-1": 165, "symmetry": "T2", "allowed_in": "Raman and infrared", "gruneisen_parameter": 1.7, "slope_cm-1_per_GPa": 1.4, "kinetic_energy_and_motion": "Ta 93%"}, {"frequency_cm-1": 171, "symmetry": "A1", "allowed_in": "Raman", "gruneisen_parameter": 1.33, "slope_cm-1_per_GPa": 1.1, "kinetic_energy_and_motion": "Ta 83%, Au 17%"}, {"frequency_cm-1": 181, "symmetry": "T1", "allowed_in": "neither Raman nor infrared", "gruneisen_parameter": 1.76, "slope_cm-1_per_GPa": 1.6, "kinetic_energy_and_motion": "Ta 81%, Au 18%"}, {"frequency_cm-1": 202, "symmetry": "A1", "allowed_in": "Raman", "gruneisen_parameter": 0.96, "slope_cm-1_per_GPa": 1.0, "kinetic_energy_and_motion": "Ta 98%"}, {"frequency_cm-1": 205, "symmetry": "E", "allowed_in": "Raman", "gruneisen_parameter": 1.1, "slope_cm-1_per_GPa": 1.1, "kinetic_energy_and_motion": "Ta 99%"}, {"frequency_cm-1": 210, "symmetry": "T2", "allowed_in": "Raman and infrared", "gruneisen_parameter": 1.2, "slope_cm-1_per_GPa": 1.3, "kinetic_energy_and_motion": "Ta 95%"}, {"frequency_cm-1": 281, "symmetry": "T2", "allowed_in": "Raman and infrared", "gruneisen_parameter": 2.74, "slope_cm-1_per_GPa": 3.9, "kinetic_energy_and_motion": "S 82%, Ta 18%; stretches Ta–S"}, {"frequency_cm-1": 292, "symmetry": "A1", "allowed_in": "Raman", "gruneisen_parameter": 2.84, "slope_cm-1_per_GPa": 4.2, "kinetic_energy_and_motion": "S 92%; stretches Ta–S"}, {"frequency_cm-1": 333, "symmetry": "T1", "allowed_in": "neither Raman nor infrared", "gruneisen_parameter": 2.91, "slope_cm-1_per_GPa": 4.8, "kinetic_energy_and_motion": "S 87%; stretches Ta–S"}, {"frequency_cm-1": 338, "symmetry": "E", "allowed_in": "Raman", "gruneisen_parameter": 2.45, "slope_cm-1_per_GPa": 4.2, "kinetic_energy_and_motion": "S 97%; stretches Ta–S"}, {"frequency_cm-1": 342, "symmetry": "T2", "allowed_in": "Raman and infrared", "gruneisen_parameter": 2.69, "slope_cm-1_per_GPa": 4.6, "kinetic_energy_and_motion": "S 93%; stretches Ta–S"}], "bulk_modulus_GPa": 200}, "structure": {"cell": {"a": 12.551}, "sites": [["Ta", "16e", 0.0818, 0.0818, 0.0818], ["Ta", "16e", 0.8676, 0.8676, 0.8676], ["Ta", "24f", 0.2768, 0, 0], ["Ta", "24g", 0.0515, 0.25, 0.25], ["Au", "16e", 0.6495, 0.6495, 0.6495], ["S", "16e", 0.3808, 0.3808, 0.3808]], "relaxed_in": "r²SCAN", "starting_structure": "a calculated one from the Materials Project"}, "ground_state": {"method": "r²SCAN", "program": "dft", "energy_above_hull_meV_per_atom": 0, "magnetic_order": "none"}, "notes_on_the_results": {"notes": ["If it's really a metal, free electrons largely hide the infrared lines.", "A separate calculation of its harmonic spectrum, by frozen waves, found no imaginary mode at its own wavevectors."]}, "run_times": {"this_property": ["r²SCAN relaxation in a fixed cell, 3 runs (28 atoms, 6×6×6 k-mesh): from 45 s to 2.0 min (both of those: 5 steps) on 16 vCPUs (Intel Xeon), summing to 4.7 min.", "r²SCAN DFPT Γ-point phonons with their ground state, 3 runs (28 atoms, 6×6×6 k-mesh): 2.2 to 3.2 h each on 16 vCPUs (Intel Xeon), summing to 8.3 h.", "Together these used 133 vCPU-hours."]}}